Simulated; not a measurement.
{"step": "Mo((CH3)3CN)2(N(CH3)2)2* → Mo((CH3)3CN)(N(CH3)2)2* + (CH3)3CN*", "covered_by": "Si*, 9 in the cell, or 5.4 a nm²", "face": "Mo(321)", "about": "Part of a network of reactions for the thermal atomic layer deposition of Mo on itself. The slab was cut from the crystal at rev-vdW-DF2's lattice (a = 3.149 Å), and is 8.2 Å thick, with its lowest 45% of atoms held. It has narrow (110) terraces, between close-packed steps. In rev-vdW-DF2's tests of this slab with Cl, CO and an adatom, a finer k-mesh than the energies' moved an energy of adsorption by up to 0.02 eV (0.9%), a wider cell (where the site was the same) by 0.010 eV (0.5%), and more held layers by 0.007 eV (0.4%), where the percentages are of those energies' mean size.", "method": "Plane-wave PAW DFT in our DFT code. rev-vdW-DF2 made the structures and vibrations, from starts that learned potentials proposed, and r²SCAN+rVV10, optB88-vdW and RPBE are single points on those structures. optB88-vdW is close kin to rev-vdW-DF2, so their agreement shows little. RPBE has no dispersion, so it binds large fragments too weakly, to the slab and to each other. A star marks what is adsorbed. Energies are electronic, with no zero-point energy unless they say so. PET-MAD ran with D3 dispersion. The slab is Mo99, with its lowest 45 atoms held, in a cell of 1.67 nm² by 30 Å, with a dipole correction. Its k-mesh is 2×2 shifted for structures and 2×2 shifted for energies, which are extrapolated from a Gaussian smearing of 0.2 eV. Each energy had a search for lower electronic states. rev-vdW-DF2's also tested for a magnet, and the other methods have spin only where it found one. In a bond or a structure the slab's atoms are marked (s) and the layer's (l), and z is from the slab's highest atom under the layer alone. Atoms count as bonded within 1.22 times the sum of their covalent radii plus 0.1 Å, and hollows of different stacking aren't told apart. Wavenumbers are with the slab held still, so by the reduced mass the stretch of a bond to one of its atoms is too low, by up to about half where that atom is much the lighter. The layer is held still too, so the stretch of a heavy atom's bond to one of its light atoms can be several times too low. The layer serves as the surface. Its atoms stay near their places in the lowest arrangement found in which all touch the slab, and none of the slab's moves by over about 1.8 Å. Each energy is taken against that layer alone. Whatever the equation names is added to the whole layer. Whether such a layer would form, or last at a process's temperature, isn't tested here. Each reactant and product is at its lowest found, in a cell of its own with the whole layer.", "the_layer_alone_in_rev-vdW-DF2": {"copies_by_their_bonds": {"Si to 6 Mo": 9}, "contacts_of_bonding_length_between_copies": {"Si–Si": 9}}, "search": "The learned potential PET-MAD began 18 scans and 40 guesses with the bonds half made, and refined the lowest. DFT tried 2 of its lowest paths, and a lower one may exist. Moves between sites are taken to be faster than the step.", "known_errors": ["Against 15 barriers of small molecules on Ru, Rh, Ir and NiAl, derived from measurements (three are those of functionals that match molecular beams, one of them RPBE), the mean absolute error was 0.41 eV (46% of the mean size) in rev-vdW-DF2, 0.50 (55%) in r²SCAN+rVV10, 0.35 (39%) in optB88-vdW and 0.16 (18%) in RPBE. On average rev-vdW-DF2 put the 7 from the gas 0.56 eV (77%) too low, the 5 splittings on the surface 0.29 eV (31%) too low and the 3 recombinations 0.28 eV (22%) too high. In rev-vdW-DF2, 29 differences between them of over 0.2 eV (0.87 on average) were 58% off, and 86% had the right sign. So rev-vdW-DF2 missed our pass mark (0.2 eV and 25%, with differences under 50% off and 85% right in sign). RPBE met it. Trends between faces are barely tested. No measured case had a halogen, a precursor or a large ligand, or was on Mo or a silicide.", "In all 26 whole reactions that were checked against tabulated enthalpies (of metal halides, carbonyls and RuO₄), all four methods put the way from the gaseous precursor to the film too far uphill, by a mean 1.6 to 1.9 eV a molecule (47% to 57% of the mean size). Their spread doesn't show this error, and how it's shared among the steps is unknown.", "That check is of clean faces. Among spectators only two values were checked, water's binding among O on Ru and CO's barrier to burning among O on Rh (with 0.44 of a layer, against the measured 0.5), and the mean absolute error was 0.18 eV (20% of the mean size) in rev-vdW-DF2, 0.33 (37%) in r²SCAN+rVV10, 0.18 (21%) in optB88-vdW and 0.27 (30%) in RPBE. These are too few for a pass.", "A lower arrangement may exist. A fragment that is no step's reactant has seldom had such a start.", "Of 161 random states and tops on covered faces, a search twice as long from another seed found one lower by over 0.1 eV for 29 (18%), by 1.12 eV at most, and only a higher one for 25. It found one for 1 of the 2 that had none.", "In 14 random cases with no spin in the narrower cells, VASP's r²SCAN+rVV10 gave the saddles' heights over their two ends within 0.008 eV of this program's on average (1.0% of their mean size), and 0.04 eV at worst."], "outcome": "The top is a saddle that was converged on DFT's forces, with a negative curvature along its mode. DFT relaxations from its two sides gave the structures before and after it. Those could stop at 0.05 eV/Å, so either may be a shelf and no true minimum.", "top_above_the_reactants_eV": {"covered": {"rev-vdW-DF2": 0.79, "r²SCAN+rVV10": 0.88, "optB88-vdW": 0.78, "RPBE": 0.48, "range": "0.40 eV, 55% of their mean size (0.10 eV without RPBE)"}}, "top_above_the_free_molecule_eV": {"covered": {"rev-vdW-DF2": -2.1, "r²SCAN+rVV10": -2.47, "optB88-vdW": -2.15, "RPBE": 1.64, "range": "4.11 eV, 197% of their mean size (0.37 eV without RPBE)", "signs": "differ, but only by RPBE's"}}, "rates": {"about": "By transition-state theory, at kT/h over the highest in free energy of the top and the two sides, with no tunnelling, diffusion or count of equivalent paths. Where two fragments meet, a constant is per site, and is to be multiplied by both coverages. The adsorbate's atoms vibrate harmonically on a rigid slab, with imaginary modes and those under 50 cm⁻¹ raised to that, which understates the entropy of what is loosely bound. They leave out the layer's own vibrations and the entropy of its arrangements. The products apart have no energy here, so no rise to them is counted.", "°C": [200, 300, 400], "forward": {"rev-vdW-DF2_zero_point_change_to_the_top_eV": -0.05, "rev-vdW-DF2_prefactor_over_the_top_at_300_°C_per_s": "1.8e+13", "log10_rate_constant_per_s": {"rev-vdW-DF2": [5.2, 6.7, 7.7], "r²SCAN+rVV10": [4.3, 5.9, 7.1], "optB88-vdW": [5.3, 6.8, 7.8], "RPBE": [8.6, 9.4, 10.1], "range": [4.3, 3.5, 3.0], "range_without_RPBE": [1.0, 0.9, 0.7]}}, "from_the_gas": {"about": "Of an ideal gas that is trapped at every collision, and then either leaves or takes this step, on 15 sites a nm².", "collisions_per_site_and_s_at_10_Pa": [4500.0, 4100.0, 3700.0], "log10_chance_per_collision": {"rev-vdW-DF2": [0.0, 0.0, 0.0], "r²SCAN+rVV10": [0.0, 0.0, 0.0], "optB88-vdW": [0.0, 0.0, 0.0], "RPBE": [-30.2, -27.0, -24.7], "range": [30.2, 27.0, 24.7], "range_without_RPBE": [0.0, 0.0, 0.0]}}}, "in_rev-vdW-DF2": {"apart": {"Mo((CH3)3CN)2(N(CH3)2)2*": "Mo to 3 Mo and 2 Si; N to 1 Si (×2); N to 1 Mo (×2)"}, "along_the_path": {"before": {"eV_against_the_top_on_the_structures_mesh": -0.76, "parting_Mo1–N29_Å": 2.0, "bonded": "Mo to 3 Mo and 2 Si; N to 1 Si (×2); N to 1 Mo (×2)"}, "top": {"eV_against_the_top_on_the_structures_mesh": 0.0, "parting_Mo1–N29_Å": 3.69, "bonded": "Mo to 3 Mo and 2 Si; N to 1 Si (×2); N to 1 Mo (×2)"}, "after": {"eV_against_the_top_on_the_structures_mesh": -0.29, "parting_Mo1–N29_Å": 4.19, "bonded": "Mo to 3 Mo and 2 Si; N to 1 Si (×2); N to 2 Mo; N to 1 Mo"}}, "at_the_top": {"bonds_to_the_slab_Å": {"Mo1–Mo(s)": [2.43, 3.04, 3.41], "Mo1–Si(l)": [2.67, 2.96], "N15–Si(l)": [1.79], "N29–Mo(s)": [1.82], "N34–Si(l)": [1.89], "N43–Mo(s)": [2.21]}, "own_bonds_Å": {"C2–C6": 1.54, "C6–C7": 1.55, "C6–C11": 1.54, "Mo1–N15": 1.97, "C6–N15": 1.5, "C16–C20": 1.54, "C20–C21": 1.56, "C20–C25": 1.54, "C20–N29": 1.47, "Mo1–N34": 2.29, "C30–N34": 1.48, "N34–C35": 1.48, "Mo1–N43": 2.18, "C39–N43": 1.47, "N43–C44": 1.48}, "bader_charge_e": -2.02, "bader_charges_e": {"Mo1": 1.0, "C2": 0.02, "C6": 0.34, "C7": 0.01, "C11": 0.02, "N15": -1.42, "C16": 0.01, "C20": 0.37, "C21": 0.02, "C25": 0.01, "N29": -1.08, "C30": 0.3, "N34": -1.35, "C35": 0.28, "C39": 0.24, "N43": -1.1, "C44": 0.29}, "work_function_eV": {"the_layer_alone": 4.75, "with_it": 3.49}, "wavenumbers_cm-1": "27i 66 71 78 91 95 113 114 119 137 146 164 179 183 196 203 209 222 223 238 243 244 250 260 271 274 278 285 292 305 310 312 326 346 368 368 377 413 421 434 447 479 482 490 499 505 514 532 622 767 773 889 890 896 897 899 902 905 930 944 992 995 996 1000 1006 1017 1020 1047 1070 1098 1102 1114 1129 1145 1148 1165 1169 1171 1182 1195 1208 1333 1335 1337 1339 1347 1363 1366 1381 1389 1404 1410 1413 1415 1418 1419 1421 1426 1428 1428 1432 1433 1435 1438 1440 1442 1446 1449 1458 1464 1470 2756 2843 2865 2872 2903 2909 2918 2922 2928 2936 2940 2944 2951 2967 2975 2976 2993 2997 2997 3009 3010 3019 3022 3031 3037 3041 3053 3060 3073 3076"}}, "notes": ["In RPBE the reactant lies above the free molecule at this structure, so barriers and rates from that state mean little there."], "doubts": ["Some of these results are doubtful; see the notes after them."], "notes_on_the_results": {"doubts": ["In rev-vdW-DF2 3 of 7 starts of Mo((CH3)3CN)2(N(CH3)2)2* on the clean face didn't stay as they were. The lowest of those became Mo((CH3)3CN)2(N(CH3)2)* + N(CH3)2*, 1.67 eV below the given state, which may be short-lived."]}, "run_times": ["a search for a fragment's layers with the learned potential PET-MAD (139 atoms): 3,934 s on 16 vCPUs (Intel Xeon).", "anneals by molecular dynamics, and relaxations with a learned potential, and not DFT (108 atoms): 83 s on one shared H100.", "relaxations with a learned potential, and not DFT (108 atoms): 2 s on one shared H100.", "rev-vdW-DF2 relaxation of a slab in our DFT code, 2 runs (108 atoms): 119 to 342 s each on 16 vCPUs (AMD EPYC, Intel Xeon).", "rev-vdW-DF2 single point on a slab in our DFT code, with a search for lower electronic states, 4 runs (108 to 155 atoms): 91 to 1,107 s each on 16 vCPUs (AMD EPYC, Intel Xeon).", "a search for a fragment's poses with the learned potential PET-MAD (155 atoms): 2,827 s on 16 vCPUs (AMD EPYC).", "a search for a step's saddles with the learned potential PET-MAD (155 atoms): 1,599 s on 16 vCPUs (AMD EPYC).", "rev-vdW-DF2 search for a saddle and its ends in our DFT code, with the learned potential PET-MAD choosing the steps (155 atoms): 2,920 s on 16 vCPUs (Intel Xeon).", "r²SCAN+rVV10 single point on a slab in our DFT code, with a search for lower electronic states, 2 runs (108 to 155 atoms): 336 to 737 s each on 16 vCPUs (AMD EPYC, Intel Xeon).", "optB88-vdW single point on a slab in our DFT code, with a search for lower electronic states, 2 runs (108 to 155 atoms): 104 to 298 s each on 16 vCPUs (Intel Xeon).", "RPBE single point on a slab in our DFT code, with a search for lower electronic states, 2 runs (108 to 155 atoms): 66 to 113 s each on 16 vCPUs (Intel Xeon).", "rev-vdW-DF2 force constants of an adsorbate by finite differences in our DFT code, 8 runs (155 atoms): 1,707 to 4,009 s each on 16 vCPUs (AMD EPYC, Intel Xeon)."]}